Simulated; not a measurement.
{"formula": "NiPt8Cu2", "space_group": "C2/m", "property": "electric field gradients and quadrupole couplings", "method": {"name": "r²SCAN", "program": "our DFT code", "known_error": "These runs use our DFT code's usual PAW data, as the ground state did."}, "notes": ["The gradients are for atoms at rest. Vzz is the tensor's principal value of largest size. A coupling is the size of eQVzz/h, for the isotope's tabulated quadrupole moment Q (Stone, IAEA, INDC(NDS)-0833, 2021). A site's number counts its element's sites in the structure's order.", "Spin–orbit coupling is left out, which can move the gradients at and beside Pt. In our tests it moved some heavy elements' by next to nothing, and Bi's in Bi₂Se₃ by over half.", "The gradients are those of the magnetic state, whose order, uneven filling of the orbitals or slight distortion can give a site a gradient or an asymmetry that the structure's symmetry forbids. Where it makes a site's atoms differ, the largest is given. An NQR line leaves out the hyperfine field of that order, which would split it.", "The remaining notes are on the crystal's structure and ground state.", "r²SCAN can give a metal moments that are too large, or that the real one lacks, and can choose the wrong order."], "caution": "Some of these results are doubtful; see the notes after them.", "values": {"sites": {"Ni": {"Vzz_1e21_V_per_m2": 3.43, "asymmetry": 0.83, "isotope": "61Ni", "quadrupole_coupling_size_MHz": 13.4, "highest_NQR_line_MHz": 7.45}, "Pt1": {"Vzz_1e21_V_per_m2": -1.6, "asymmetry": 0.24, "Vzz_axis": "along its bonds to Ni and Pt"}, "Pt2": {"Vzz_1e21_V_per_m2": -2.89, "asymmetry": 0.85, "Vzz_axis": "at 44° to its shortest bond (to Cu)"}, "Pt3": {"Vzz_1e21_V_per_m2": -2.5, "asymmetry": 0.84, "Vzz_axis": "along its bonds to Cu and Pt"}, "Pt4": {"Vzz_1e21_V_per_m2": -1.65, "asymmetry": 0.31, "Vzz_axis": "along a (along its bonds to Cu and Pt)"}, "Cu": {"Vzz_1e21_V_per_m2": 0.9, "asymmetry": 0.86, "isotope": "63Cu", "quadrupole_coupling_size_MHz": 4.8, "highest_NQR_line_MHz": 2.68}}}, "structure": {"cell": {"a": 13.882, "b": 3.872, "c": 6.099, "beta": 105.66}, "sites": [["Ni", "2a", 0, 0, 0], ["Pt", "4i", 0.0942, 0, 0.4451], ["Pt", "4i", 0.182, 0, 0.9122], ["Pt", "4i", 0.3638, 0, 0.8155], ["Pt", "4i", 0.4521, 0, 0.2736], ["Cu", "4i", 0.2728, 0, 0.3668]], "relaxed_in": "r²SCAN", "starting_structure": "a calculated one from the Alexandria database"}, "ground_state": {"method": "r²SCAN", "program": "our DFT code", "energy_above_hull_meV_per_atom": 38, "magnetic_order": "ferromagnetic", "kind_of_order_is_decided_in_this_method": false}, "notes_on_the_results": {"notes": ["At Pt1, a coarser mesh of k-points changes the gradient by 8%.", "At Pt3, a coarser mesh of k-points changes the gradient by 5%.", "At Pt4, a coarser mesh of k-points changes the gradient by 8%.", "By Löwdin's projections in our DFT code, Pt2's d orbitals hold 8.99 electrons, and dxy + dx²−y² − (dxz + dyz)/2 − dz² is +0.01, with z along the axis of Vzz; Pt3's d orbitals hold 9.00 electrons, and dxy + dx²−y² − (dxz + dyz)/2 − dz² is −0.02, with z along the axis of Vzz; Pt4's d orbitals hold 8.99 electrons, and dxy + dx²−y² − (dxz + dyz)/2 − dz² is −0.04, with z along the axis of Vzz. These counts move charge from anions to cations, so they compare only between sites with like neighbours, and to about 0.03 electron. A positive imbalance makes Vzz more positive, but uneven p orbitals, which aren't counted, often outweigh it.", "The gradient at Pt1, Pt2, Pt3 and Pt4 is what is left of large parts that cancel.", "The gradient at Ni is less sure than the known error says. In our repeats of gradients over 0.3 × 10²¹ V/m² that passed our other checks, our DFT code's and VASP's sizes differed by over a quarter at 17 of 48 sites of Ni, against 4% of the sites of most other elements.", "At Ni and Cu, a coarser mesh of k-points may change the gradient by up to a quarter, or by 0.04 × 10²¹ V/m² where it is small.", "We haven't compared a gradient at Pt1, Pt2, Pt3 and Pt4 with measurement, so the known error doesn't cover it.", "Where the asymmetry is near 1, Vzz's sign and axis say little.", "The remaining notes are on the crystal's structure and ground state.", "The magnetic order is undecided, since the lowest states are too close to rank with confidence."]}, "run_times": {"this_property": ["Our DFT code, r²SCAN single point with electric field gradients (11 atoms, 1,280 k-points, spin-polarised): 2.3 min on 16 vCPUs (Intel Xeon).", "Our DFT code, r²SCAN single point with electric field gradients on a coarser k-mesh as a check (11 atoms, 600 k-points, spin-polarised): 1.7 min on 16 vCPUs (Intel Xeon).", "Our DFT code, r²SCAN single point (11 atoms, 588 k-points, spin-polarised): 72 s on 16 vCPUs (AMD EPYC).", "Together these used 83 vCPU-minutes."]}}